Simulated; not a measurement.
{"title": "Selective deposition: MoO₂Cl₂ [dichlorodioxomolybdenum] on a layer of the inhibitor Hhfac [hexafluoroacetylacetone (enol)] on bare TiN(100)", "layer": {"each_molecule_binds_by": "Hhfac → C₅HO₂F₆* + ½ H₂", "molecules_in_the_full_cell": 5, "molecules_per_nm2": 2.8, "note": "The layer is taken as given here, whether or not it would form and last at a process's temperature."}, "notation": "A star marks what is bound to the surface, and an inhibitor's group is written as its formula in square brackets.", "series": [{"series": "Selective deposition: MoO₂Cl₂ [dichlorodioxomolybdenum] on a layer of Hhfac [hexafluoroacetylacetone (enol)] on each surface", "what_changes": "the surface"}, {"series": "Selective deposition: each precursor on a layer of Hhfac [hexafluoroacetylacetone (enol)] on bare TiN(100)", "what_changes": "the precursor"}, {"series": "Selective deposition: MoO₂Cl₂ [dichlorodioxomolybdenum] on a layer of each inhibitor on bare TiN(100)", "what_changes": "the inhibitor"}], "method": {"slab": "The slab was cut from the bulk crystal, with 4 atomic layers. The lowest 2 are held at the bulk's places. Its pattern was then repeated in a wider cell. Learned potentials proposed the layer's packing. For this record DFT relaxed all but the 80 held atoms of the slab's 230 (Ti₈₀C₂₅H₅N₈₀O₁₀F₃₀), in a periodic cell of 13.36 by 13.36 Å at 90° (1.78 nm²) that is 27.5 Å high. Those atoms and that height are the full layer's.", "dft": "Plane-wave PAW DFT, with a cutoff of 570 eV (around which the plane waves fade out), a 2×2 mesh of k-points shifted from Γ by 0.5 and 0.5 of a step, Gaussian smearing of 0.2 eV and a dipole correction. Each gas is one molecule in a box, at the same cutoff. Structures were converged on r²SCAN+rVV10's own forces, to 0.05 eV/Å, or at worst 0.1, unless a doubt says otherwise, by our optimiser, in which a learned potential only chooses the next point. Each energy is then a single point with a search for lower electronic states, magnetic ones included. The values in optB88-vdW and rev-vdW-DF2 are such single points on r²SCAN+rVV10's structures, and not those methods' own minima or saddles.", "search": "The structures were proposed by the potential PET-MAD (PET-MAD-S 1.6, learned from r²SCAN without spin), with D3(BJ) added. For binding, the whole precursor was dropped on the layer from up to 24 starts, and the lowest were briefly annealed with the layer. A reaction's own start counts as bound too, unless the potential's way in to it has a hump that would hinder it. A lower start behind such a hump is noted, or listed as a reaction if it binds by over 1.8 eV. Each search's energies count from the lowest, in DFT, of a few forms of the layer alone, among them any lower one that it had itself made. These reactions were searched, unless a note says otherwise: the sort that is fastest on the clean face and up to two others, at the roomiest places that the layer leaves, and the likeliest of a few sorts of attack on the inhibitor. For each, the precursor was lowered into the layer from up to 24 starts, held with its bonds half made, and annealed. The lowest structures were climbed to saddles, or scanned along those bonds. Where the top was low, the precursor was also drawn back out by stages, to look for a higher point on its way in. DFT then converged the best path's top and its products, but didn't follow the path between them. A saddle has a negative curvature in DFT along the reacting bonds, and may have soft unstable motions besides. Where none was reached, the top is a structure that springs held, without the springs' energy, which can lie above or below the true saddle. Where the way in has a top too, the values are for the one whose free energy at 500 K is estimated to be higher, and each rate takes whichever is higher by its own method and temperature. Where DFT's top came out low enough for the way in to matter, that way was searched again, and its hump is given if DFT has it over 0.1 eV above the top. A second learned potential also annealed some of the best structures, and its structure is used where DFT found that clearly lower. A lower pose or path, or another reaction altogether, may exist.", "warnings": "The optimiser's points go through the program's interface for dynamics, which can warn of a trajectory's energy whenever the search jumps to an unrelated structure. A real change of electronic state at a given structure shows against its single point, and is then listed as a doubt.", "states": "All of these are r²SCAN+rVV10's, unless a key names another method. An atom's number is its place in the cell, and a bonded neighbour is any atom within about 1.3 times the sum of the covalent radii, which at a saddle can be a mere contact. Energies count from the surface before the step, with any arriving gas far away. Atoms' moments are Hirshfeld's. The dipole is the whole cell's, and is positive where its positive end is on top. The room above a site is the mean distance to the inhibitors' nearest heavy atom from points 1.5, 3 and 4.5 Å above it, each counted up to 6 Å. Positions are those of the precursor and the atoms that hold it, with the vacuum along +z.", "rates": "Rates are by transition-state theory, from each named method's energies on r²SCAN+rVV10's structures, with a value for each temperature. The spread is the range of the methods' logarithms. rev-vdW-DF2 and optB88-vdW are close kin, so their agreement shows little. Gases are ideal, with their translation, rigid rotation, symmetry number and spin. Vibrations from the clean face are r²SCAN+rVV10's harmonic ones for the same sort of state without the inhibitor, so they leave out any entropy that crowding takes. Estimated vibrations come from a rule of ours, which turns a gas's rigid motions into soft vibrations and is fitted to calculated ones, so their prefactors are only typical ones. On 919 calculated states, most of them outside that fit, it misses the free energy's thermal part by 12% on average (about 13-fold in a rate at 280 °C), and by far more with bulky ligands, so it's shifted to match a like calculated state where there is one. Every site is taken to cover 0.2 nm², to match the calculated one, to ignore its neighbours and to trap each molecule that strikes it while it's empty. Desorption follows from that by detailed balance. “At once” marks a constant over kT/h, about 10¹³ s⁻¹, where this theory fails and no spread is given. A reaction's rate is how fast an unreacted site is converted for good, if that were its only reaction. A product can fall back until its by-product leaves, or until a further step uses it up, which is assumed to take a second. Only the time that a site spends unreacted is counted, so a rate can exceed that step's. The rate includes the wait for a molecule, so it can't exceed the collisions, and methods that all reach that limit may still differ on the barrier. Tunnelling, other conformers and a weakly bound molecule's free gliding are left out, so the spread isn't the whole error. These are single steps on an ideal face, and not rates of growth."}, "known_errors": ["This method's transition states missed our check against measurements: r²SCAN+rVV10 put 18 of 19, mostly of small molecules on silicon and metals, lower against the gas than experiments do, and was off by 0.38 eV on average (76% of their mean size, or 3.7 decades in a rate at 250 °C), and rev-vdW-DF2 by 0.30 eV (59%). A second check judged r²SCAN+rVV10's mean errors by pass marks that we fixed beforehand. Its measurements are mostly of small molecules, and its desorptions mostly of weakly bound ones, near 200 K. The 55 free-energy barriers to desorption from metals were 22% off, mostly too high, which passes, but is no better than guessing one value for all (rev-vdW-DF2 was 30% off, mostly too low, and misses). Without Au and Ag r²SCAN+rVV10's error is 32%, which would miss. The 31 on bare oxides and graphite were 18% off, which passes (rev-vdW-DF2 was 29% off, and misses). The 20 prefactors of desorption were 1.5 decades off, mostly too high, which only just passes, but is no better than guessing one value for all. The 16 free-energy barriers to a first reaction on metals were 26% off, mostly too low, which misses (rev-vdW-DF2 was 26% off, mostly too low, and misses). The 14 free-energy barriers to a layer's decomposition on metals were 51% off, mostly too high, which misses, and is no better than guessing one value for all (rev-vdW-DF2 was 50% off, and misses). The worst was four times too high, in a perfect layer that left its fragments no free site, and 3 more layers gave no value. The 10 chances that a precursor reacts at a collision were 4.2 decades off, too high in 8, which misses, and is no better than guessing one value for all (rev-vdW-DF2 was 4.0 decades off, too high in 8, and misses). About half of those references are our estimates from the dose that saturates a face, whereas the calculation is for its best site. The 12 chances that H₂ or CH₄ reacts at a collision with a metal were 1.6 decades off, too high in 12, which passes (rev-vdW-DF2 was 1.0 decades off, too high in 10, and passes). The 43 full layers' densities were 27% off, which misses. On metals the outcome was right for 42 of 43 molecules that react on heating, and 18 of 27 that leave whole, which misses. Another 5 of its slowest cases hadn't ended. No rate was checked for a precursor of Mo, Ru or Hf, on a native oxide, or for any precursor on a layer.", "The layer is one packing in a small periodic cell, on an ideal slab, and a missing molecule repeats in every cell. A real layer has a range of gaps, and boundaries and dirt, and can spread aside to make room. A co-reactant can also change it, as by hydrolysing a silane's remaining ligands. So these numbers don't say whether a real film grows. No barrier in a layer has been checked against a measurement.", "Forty cases on layers were searched again, from another seed and with twice the effort. In r²SCAN+rVV10, 76 bound states moved by 0.06 eV on average (5% of the binding), and three were lower by 0.2 to 0.9 eV. 126 reactions' tops moved by 0.15 eV (13% of their mean distance from the gas's level): 12 were lower by 0.2 to 1.3 eV, and 14 higher by 0.2 to 1.0. So the fastest rate at 250 °C moved over a hundredfold on 17 of 75 faces. Both searches share their potentials and their rules for sites, and can miss the same path.", "Outside the rates, energies are electronic ones, extrapolated to no smearing, with no zero-point, thermal or entropy terms and no spin–orbit coupling. They hold for this slab and coverage, and the slab's size wasn't varied for this case.", "These are calculated steps on ideal slabs, and no forecast of whether or where a film grows, even where the methods agree. A rule that we built on such steps called 22 of 50 published cases of selective deposition rightly (44%), where always saying “no selectivity” gets 25."], "on_the_full_layer": {"the_layer_alone": {"room_above_the_roomiest_site_Å": 2.0, "moments_muB": {"cell": 0.44}, "work_function_eV": 4.66, "dipole_e_Å": -2.13}, "binding": {"doubts": ["Some of these results are doubtful; see the notes after them."], "value": {"quantity": "adsorption energy of the whole precursor, which is negative where it binds", "eV": {"r²SCAN+rVV10": -0.41, "optB88-vdW": -0.45, "rev-vdW-DF2": -0.28}, "agreement": "The slab's 3 methods with dispersion agree on the sign, and span 0.17 eV, or 41% of r²SCAN+rVV10's value."}, "held_by": "no bond or hydrogen bond, going by distances", "shortest_distances_Å": {"its O to an inhibitor's H": 2.19}, "height_of_its_Mo_above_the_undisturbed_layer's_highest_heavy_atom_Å": 1.3, "bader_charge_of_the_bound_molecule_e": -0.07, "notes": ["optB88-vdW's values are less sure, since the program warned of the bound precursor (density in vacuum).", "rev-vdW-DF2's values are less sure, since the program warned of the bound precursor (density in vacuum)."], "notes_on_the_results": {"doubts": ["The program warned of the electronic state or energy of the bound precursor (density in vacuum)."]}}, "reactions": [{"sort": "scission of its Mo–Cl bond", "equation": "MoO₂Cl₂ → MoO₂Cl* + Cl*"}, {"sort": "an attack at the O that anchors the inhibitor, with a ligand going to the face's Ti", "equation": "[C₅HF₆O₂]* + MoO₂Cl₂ → Cl* + [C₅HF₆O₂]MoO₂Cl*", "outcome": "DFT converged a saddle, which in the learned potential leads from the whole precursor to the products. On the way in between the inhibitors, the potential found no hump that lay above both its own top of the reaction and a level 1.1 eV under the gas.", "doubts": ["Some of these results are doubtful; see the notes after them."], "values": [{"quantity": "energy of the saddle, from the layer and the gas apart", "eV": {"r²SCAN+rVV10": 1.45, "optB88-vdW": 2.04, "rev-vdW-DF2": 2.4}, "agreement": "The slab's 3 methods with dispersion agree on the sign, and span 0.95 eV, or 66% of r²SCAN+rVV10's value."}, {"quantity": "barrier, from the bound precursor to the saddle", "eV": {"r²SCAN+rVV10": 1.86, "optB88-vdW": 2.49, "rev-vdW-DF2": 2.68}, "agreement": "The slab's 3 methods with dispersion span 0.82 eV, or 44% of r²SCAN+rVV10's value."}, {"quantity": "reaction energy with all the products on the surface, from the layer and the gas apart", "eV": {"r²SCAN+rVV10": 0.34, "optB88-vdW": 0.46, "rev-vdW-DF2": 0.64}, "agreement": "The slab's 3 methods with dispersion agree on the sign, and span 0.30 eV, or 88% of r²SCAN+rVV10's value."}], "notes": ["optB88-vdW's values are less sure, since the program warned of the products on the surface (density in vacuum, unconfirmed state).", "rev-vdW-DF2's values are less sure, since the program warned of the products on the surface (density in vacuum).", "In rev-vdW-DF2 the atoms' moments differ much from r²SCAN+rVV10's in the reaction's top."], "states": [{"state": "the reaction's top", "energy_eV": 1.45, "lengths_Å": {"Mo231–O175": 2.18, "Cl234–Ti136": 2.34, "Mo231–Cl234": 2.97}, "height_of_its_Mo_above_the_undisturbed_layer's_highest_heavy_atom_Å": -1.1, "bonded_neighbours_Å": {"Ti136": "N141 2.09, N142 2.11, N154 2.12, N153 2.14, N116 2.16, Cl234 2.34", "O175": "C176 1.33, Mo231 2.18", "Mo231": "O233 1.68, O232 1.68, O175 2.18, Cl235 2.27, Cl234 2.97, F167 2.40, C176 2.61", "Cl234": "Ti136 2.34, Mo231 2.97"}, "bader_charges_e": {"Ti136": 1.97, "O175": -1.2, "Mo231": 2.47, "Cl234": -0.62}, "moments_muB": {"cell": -0.07, "Ti136": 0.01, "O175": 0.05, "Mo231": 0.1, "Cl234": 0.0}, "work_function_eV": 4.95, "dipole_e_Å": -2.43}, {"state": "the products on the surface", "energy_eV": 0.34, "lengths_Å": {"Mo231–O175": 1.9, "Cl234–Ti136": 2.29, "Mo231–Cl234": 7.63}, "height_of_its_Mo_above_the_undisturbed_layer's_highest_heavy_atom_Å": 1.8, "bonded_neighbours_Å": {"Ti136": "N141 2.08, N153 2.12, N142 2.13, N154 2.15, N116 2.19, Cl234 2.29", "O175": "C176 1.33, Mo231 1.90", "Mo231": "O232 1.68, O233 1.68, O175 1.90, Cl235 2.26", "Cl234": "Ti136 2.29"}, "bader_charges_e": {"Ti136": 1.99, "O175": -1.17, "Mo231": 2.55, "Cl234": -0.59}, "moments_muB": {"cell": -0.43, "Ti136": 0.0, "O175": 0.05, "Mo231": 0.05, "Cl234": 0.0}, "work_function_eV": 5.09, "dipole_e_Å": -2.57}], "notes_on_the_results": {"doubts": ["The program warned of the electronic state or energy of the reaction's top (unconfirmed state).", "The program warned of the electronic state or energy of the products on the surface (density in vacuum, unconfirmed state).", "Bonds that the equation doesn't show have changed in the products on the surface (Ti123–F186 and Ti137–O175 parted), and its energy includes that."]}}], "rates": {"celsius": [250, 400, 550], "gas_pressure_Pa": 10, "log10_collisions_with_a_site_per_second": [4.2, 4.2, 4.1], "the_whole_molecule": {"vibrations": "estimated", "entropy_of_adsorption_J_per_mol_K_at_400_C_and_1_bar": -163, "desorption": {"log10_rate_constant_per_second": {"r²SCAN+rVV10": ["at once", "at once", "at once"], "rev-vdW-DF2": ["at once", "at once", "at once"], "optB88-vdW": ["at once", "at once", "at once"]}}, "log10_share_of_sites_taken_if_it_did_not_react": {"r²SCAN+rVV10": [-9.6, -10.3, -10.7], "rev-vdW-DF2": [-10.9, -11.3, -11.5], "optB88-vdW": [-9.2, -10.0, -10.4], "spread": [1.7, 1.3, 1.1]}}, "reactions": [{"equation": "MoO₂Cl₂ → MoO₂Cl* + Cl*"}, {"equation": "[C₅HF₆O₂]* + MoO₂Cl₂ → Cl* + [C₅HF₆O₂]MoO₂Cl*, where the inhibitor's group is in square brackets", "note": "By r²SCAN+rVV10 at 250 °C its product mostly falls back, so its rate rests on the assumed further step, and would be higher if that is quicker.", "vibrations": "estimated", "over_its_transition_state_from_the_bound_molecule": {"log10_prefactor_per_second_at_400_C": 10.5, "log10_rate_constant_per_second": {"r²SCAN+rVV10": [-7.3, -3.3, -0.8], "rev-vdW-DF2": [-15.1, -9.4, -5.8], "optB88-vdW": [-13.3, -8.0, -4.6], "spread": [7.8, 6.1, 5.0]}}, "log10_rate_per_site_per_second_if_it_were_the_only_reaction": {"r²SCAN+rVV10": [-18.4, -17.4, -16.8], "rev-vdW-DF2": [-26.0, -20.7, -18.7], "optB88-vdW": [-22.6, -18.5, -17.6], "spread": [7.6, 3.3, 1.9]}}]}}, "on_the_layer_with_one_molecule_missing": {"doubts": ["Some of these results are doubtful; see the notes after them."], "the_layer_alone": {"room_above_the_roomiest_site_Å": 3.0, "moments_muB": {"cell": 1.14}, "work_function_eV": 4.52, "dipole_e_Å": -1.99}, "binding": {"doubts": ["Some of these results are doubtful; see the notes after them."], "value": {"quantity": "adsorption energy of the whole precursor, which is negative where it binds", "eV": {"r²SCAN+rVV10": -2.97, "optB88-vdW": -2.57, "rev-vdW-DF2": -2.25}, "agreement": "The slab's 3 methods with dispersion agree on the sign, and span 0.72 eV, or 24% of r²SCAN+rVV10's value."}, "held_by": "bonding of its O to the face's Ti, bonding of its Cl to the face's Ti and bonding of its Mo to the face's N", "shortest_distances_Å": {"its Cl to the face's Ti": 2.44, "its O to the face's Ti": 1.88}, "height_of_its_Mo_above_the_undisturbed_layer's_highest_heavy_atom_Å": -3.2, "bader_charge_of_the_bound_molecule_e": -1.17, "notes": ["In optB88-vdW the atoms' moments differ much from r²SCAN+rVV10's in the bound precursor and the layer alone.", "In rev-vdW-DF2 the atoms' moments differ much from r²SCAN+rVV10's in the bound precursor and the layer alone."], "notes_on_the_results": {"doubts": ["The program warned of the electronic state or energy of the bound precursor (unconfirmed state)."]}}, "reactions": [{"sort": "scission of its Mo–Cl bond", "equation": "MoO₂Cl₂ → MoO₂Cl* + Cl*", "outcome": "DFT converged a saddle, which in the learned potential leads from the whole precursor to the products. On the way in between the inhibitors, the potential found no hump that lay above both its own top of the reaction and a level 1.1 eV under the gas.", "values": [{"quantity": "energy of the saddle, from the layer and the gas apart", "eV": {"r²SCAN+rVV10": -2.35, "optB88-vdW": -1.96, "rev-vdW-DF2": -1.6}, "agreement": "The slab's 3 methods with dispersion agree on the sign, and span 0.75 eV, or 32% of r²SCAN+rVV10's value."}, {"quantity": "barrier, from the bound precursor to the saddle", "eV": {"r²SCAN+rVV10": 0.62, "optB88-vdW": 0.61, "rev-vdW-DF2": 0.65}, "agreement": "The slab's 3 methods with dispersion span 0.04 eV, or 6% of r²SCAN+rVV10's value."}, {"quantity": "that top less the same reaction's on the clean face, each from its own reactants apart, in its own cell and at its own best site, which needn't be the same one", "eV": {"r²SCAN+rVV10": 1.6, "optB88-vdW": 1.52, "rev-vdW-DF2": 1.65}, "agreement": "The slab's 3 methods with dispersion agree on the sign, and span 0.13 eV, or 8% of r²SCAN+rVV10's value."}, {"quantity": "reaction energy with all the products on the surface, from the layer and the gas apart", "eV": {"r²SCAN+rVV10": -2.51, "optB88-vdW": -2.12, "rev-vdW-DF2": -1.73}, "agreement": "The slab's 3 methods with dispersion agree on the sign, and span 0.78 eV, or 31% of r²SCAN+rVV10's value."}], "notes": ["In optB88-vdW the atoms' moments differ much from r²SCAN+rVV10's in the reaction's top, the products on the surface and the layer alone.", "In rev-vdW-DF2 the atoms' moments differ much from r²SCAN+rVV10's in the reaction's top, the products on the surface and the layer alone."], "states": [{"state": "the reaction's top", "energy_eV": -2.35, "lengths_Å": {"Mo217–Cl220": 2.92, "Mo217–Ti138": 2.66, "Cl220–Ti138": 2.56}, "height_of_its_Mo_above_the_undisturbed_layer's_highest_heavy_atom_Å": -3.2, "bonded_neighbours_Å": {"Ti138": "N144 2.11, N143 2.14, N141 2.17, N118 2.19, N152 2.19, Cl220 2.56", "Mo217": "O219 1.85, O218 1.87, N152 2.21, Cl221 2.29, Cl220 2.92", "Cl220": "Ti138 2.56, Ti126 2.68, Mo217 2.92"}, "bader_charges_e": {"Ti138": 1.79, "Mo217": 1.75, "Cl220": -0.62}, "moments_muB": {"cell": 0.09, "Ti138": 0.02, "Mo217": -0.71, "Cl220": -0.04}, "work_function_eV": 4.95, "dipole_e_Å": -2.43}, {"state": "the products on the surface", "energy_eV": -2.51, "lengths_Å": {"Mo217–Cl220": 4.02, "Mo217–Ti138": 2.7, "Cl220–Ti138": 3.52}, "height_of_its_Mo_above_the_undisturbed_layer's_highest_heavy_atom_Å": -3.3, "bonded_neighbours_Å": {"Ti138": "N144 2.07, N118 2.09, N141 2.14, N143 2.14, N152 2.19", "Mo217": "O219 1.85, O218 1.85, N152 2.14, Cl221 2.26", "Cl220": "Ti126 2.25"}, "bader_charges_e": {"Ti138": 1.78, "Mo217": 1.67, "Cl220": -0.57}, "moments_muB": {"cell": -0.7, "Ti138": -0.01, "Mo217": -0.58, "Cl220": 0.0}, "work_function_eV": 4.95, "dipole_e_Å": -2.42}]}, {"sort": "an attack at the F that anchors the inhibitor, with a ligand going to the face's Ti", "equation": "[C₅HF₆O₂]* + MoO₂Cl₂ → Cl* + [C₅HF₆O₂]MoO₂Cl*"}], "rates": {"celsius": [250, 400, 550], "gas_pressure_Pa": 10, "log10_collisions_with_a_site_per_second": [4.2, 4.2, 4.1], "the_whole_molecule": {"vibrations": "estimated", "entropy_of_adsorption_J_per_mol_K_at_400_C_and_1_bar": -214, "desorption": {"log10_prefactor_per_second_at_400_C": 19.1, "arrhenius_activation_energy_eV_at_400_C": {"r²SCAN+rVV10": 2.9, "rev-vdW-DF2": 2.18, "optB88-vdW": 2.5}, "log10_rate_constant_per_second": {"r²SCAN+rVV10": [-8.9, -2.6, 1.3], "rev-vdW-DF2": [-1.9, 2.8, 5.8], "optB88-vdW": [-5.0, 0.4, 3.8], "spread": [7.0, 5.4, 4.5]}}, "log10_share_of_sites_taken_if_it_did_not_react": {"r²SCAN+rVV10": [0.0, 0.0, 0.0], "rev-vdW-DF2": [0.0, 0.0, -1.7], "optB88-vdW": [0.0, 0.0, -0.2], "spread": [0.0, 0.0, 1.7]}}, "reactions": [{"equation": "MoO₂Cl₂ → MoO₂Cl* + Cl*", "note": "By r²SCAN+rVV10 at 250 °C its product mostly falls back, so its rate rests on the assumed further step, and would be higher if that is quicker.", "vibrations": "from the clean face and estimated", "over_its_transition_state_from_the_bound_molecule": {"log10_prefactor_per_second_at_400_C": 13.2, "log10_rate_constant_per_second": {"r²SCAN+rVV10": [6.7, 8.1, 9.1], "rev-vdW-DF2": [6.4, 7.9, 8.9], "optB88-vdW": [6.8, 8.2, 9.2], "spread": [0.4, 0.3, 0.3]}}, "log10_rate_per_site_per_second_if_it_were_the_only_reaction": {"r²SCAN+rVV10": [-3.9, -2.8, -2.1], "rev-vdW-DF2": [-4.5, -3.3, -4.1], "optB88-vdW": [-3.8, -2.8, -2.2], "spread": [0.7, 0.5, 2.0]}}, {"equation": "[C₅HF₆O₂]* + MoO₂Cl₂ → Cl* + [C₅HF₆O₂]MoO₂Cl*, where the inhibitor's group is in square brackets", "note": "A constrained structure stands in for its transition state, so its rate is rough.", "vibrations": "estimated", "log10_chance_that_a_colliding_molecule_reacts_before_it_leaves": {"r²SCAN+rVV10": [0.0, 0.0, 0.0], "rev-vdW-DF2": [0.0, 0.0, 0.0], "optB88-vdW": [0.0, 0.0, 0.0], "spread": [0.0, 0.0, 0.0]}, "log10_rate_per_site_per_second_if_it_were_the_only_reaction": {"r²SCAN+rVV10": [4.2, 4.2, 4.1], "rev-vdW-DF2": [4.2, 4.2, 4.1], "optB88-vdW": [4.2, 4.2, 4.1], "spread": [0.0, 0.0, 0.0]}}]}, "notes_on_the_results": {"doubts": ["The program warned of the electronic state or energy of the layer alone (unconfirmed state)."]}}, "run_times": ["annealing of the layer with the learned potential PET-MAD and D3(BJ), 2 runs (216 to 230 atoms): 557 to 1,081 s each on 16 vCPUs (AMD EPYC).", "search for the precursor's poses on the layer with the learned potential PET-MAD and D3(BJ), 2 runs (221 to 235 atoms): 765 to 1,167 s each on 16 vCPUs (AMD EPYC).", "search for the precursor's reaction in the layer with the learned potential PET-MAD and D3(BJ), 4 runs (221 to 235 atoms): 2,258 to 5,001 s each on 16 vCPUs (AMD EPYC, Intel Xeon).", "r²SCAN+rVV10 relaxation of a molecule in the DFT code, with the learned potential PET-MAD choosing the steps (5 atoms): 22 s on 8 vCPUs (AMD EPYC).", "r²SCAN+rVV10 single point of a molecule in the DFT code, with a search for lower electronic states (5 atoms): 30 s on 8 vCPUs (AMD EPYC).", "r²SCAN+rVV10 relaxation, with the learned potential PET-MAD choosing the steps, 12 runs (216 to 235 atoms): 793 to 6,647 s each on 32 vCPUs (AMD EPYC, Intel Xeon).", "anneals by molecular dynamics, and relaxations with a learned potential, and not DFT, 9 runs (221 to 235 atoms): 76 to 291 s each on one shared H100.", "r²SCAN+rVV10 single point, with a search for lower electronic states, 13 runs (216 to 235 atoms): 1,163 to 5,079 s each on 32 vCPUs (AMD EPYC, Intel Xeon).", "r²SCAN+rVV10 search for a saddle in the DFT code, with the learned potential PET-MAD choosing the steps, 5 runs (221 to 235 atoms): 2,723 to 11,507 s each on 32 vCPUs (Intel Xeon).", "rev-vdW-DF2 single point, with a search for lower electronic states, 13 runs (216 to 235 atoms): 278 to 1,462 s each on 32 vCPUs (AMD EPYC, Intel Xeon).", "optB88-vdW single point, with a search for lower electronic states, 13 runs (216 to 235 atoms): 284 to 1,088 s each on 32 vCPUs (AMD EPYC, Intel Xeon).", "rev-vdW-DF2 single point of a molecule in the DFT code, with a search for lower electronic states (5 atoms): 27 s on 8 vCPUs (AMD EPYC).", "optB88-vdW single point of a molecule in the DFT code, with a search for lower electronic states (5 atoms): 28 s on 8 vCPUs (AMD EPYC).", "r²SCAN+rVV10 held relaxation, with the learned potential PET-MAD choosing the steps, 3 runs (221 to 235 atoms): 1,515 to 5,492 s each on 32 vCPUs (AMD EPYC, Intel Xeon).", "search for the precursor's way in between the inhibitors with the learned potential PET-MAD and D3(BJ) (235 atoms): 2,279 s on 16 vCPUs (Intel Xeon)."]}